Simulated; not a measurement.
{"formula": "Pd6GaTe", "space_group": "P4/mmm", "property": "orbital make-up of the electronic states", "method": {"name": "r²SCAN, with Löwdin's projections of the states", "program": "our DFT code", "known_error": "In our tests on 61 crystals, our DFT code and VASP agreed within 0.05 eV on a centre and 1 point on a share nine times in ten, but another choice of orbitals often changes a share by 10 to 60% of itself, and typically moves a centre by 0.1 eV, or by 0.3 for an early metal's d and 0.7 for a metal's p."}, "notes": ["Our DFT code projects the states on free atoms' orbitals, made orthogonal by Löwdin's method, and our own script averages over energy, so counts and shares are approximate.", "A shell's centre is the mean energy of the middle 80% of its filled states, over all its element's atoms, and its marks are the means around their 10% and 90% points. Its count includes its share of the bonds, so a formally empty shell has one too.", "Energies are from the Fermi level, and states are counted down to −12 eV, or −17 for Ga 4s, Ga 4p, Te 5s and Te 5p. A shell may have gaps between its marks, so its centre is a mean and needn't be a level. Weight in a distant band can pull a mark far out, and the centre too.", "Densities of states are of both spins, and are converged to about 5%, except beside narrow peaks and in dips. Those at the Fermi level are averaged over about 0.1 eV, so beside a steep edge they take in its tail.", "The rest of the states lies in shells that aren't named, such as most elements' outer s, or in no orbital, as between the atoms. Most metals' empty p shells aren't projected on, so their neighbours' counts and shares take in part of that weight.", "These states are calculated without spin–orbit coupling, which would split Te 5p."], "values": {"filled_shells": {"Pd 4d": {"electrons_per_atom": 9.3, "centre_eV": -2.81, "lower_mark_eV": -4.9, "upper_mark_eV": -1.0}, "Ga 4s": {"electrons_per_atom": 1.2, "centre_eV": -6.64, "lower_mark_eV": -8.4, "upper_mark_eV": -0.9}, "Ga 4p": {"electrons_per_atom": 1.9, "centre_eV": -4.03, "lower_mark_eV": -6.0, "upper_mark_eV": -1.8}, "Te 5s": {"electrons_per_atom": 1.8, "centre_eV": -12.45, "lower_mark_eV": -13.7, "upper_mark_eV": -3.1}, "Te 5p": {"electrons_per_atom": 3.8, "centre_eV": -5.47, "lower_mark_eV": -7.0, "upper_mark_eV": -1.5}}, "states_at_the_fermi_level_per_eV_per_atom": 0.48, "mean_states_per_eV_per_atom_in_ranges_from_the_fermi_level": {"−1.5 to 0 eV": 1.03, "−0.3 to 0 eV": 0.57, "0 to 0.3 eV": 0.49, "0 to 1.5 eV": 0.4}, "shares_at_the_fermi_level_percent": {"Pd 4d": 64, "Te 5p": 22, "Ga 4s": 3, "Ga 4p": 3, "Te 5s": 2, "the rest": 8}, "states_at_the_fermi_level_per_eV_per_atom_of_its_element": {"Pd 4d": 0.41, "Ga 4s": 0.11, "Ga 4p": 0.099, "Te 5s": 0.065, "Te 5p": 0.83}}, "structure": {"cell": {"a": 3.984, "c": 7.897}, "sites": [["Pd", "1a", 0, 0, 0], ["Pd", "1b", 0, 0, 0.5], ["Pd", "4i", 0, 0.5, 0.2373], ["Ga", "1c", 0.5, 0.5, 0], ["Te", "1d", 0.5, 0.5, 0.5]], "relaxed_in": "r²SCAN", "starting_structure": "a calculated one from the Alexandria database"}, "ground_state": {"method": "r²SCAN", "program": "our DFT code", "energy_above_hull_meV_per_atom": 65, "magnetic_order": "none"}, "notes_on_the_results": {"notes": ["Within 1.5 eV of the Fermi level the density of states, per eV and atom and averaged over about 0.1 eV, is highest (2.26) at −1.40 eV. It stays above half of that from −2.48 to −1.18 eV, which reaches beyond those 1.5 eV. Within 1.5 eV of the Fermi level it is lowest (0.29) at +0.80 eV."]}, "run_times": {"this_property": ["Our DFT code, r²SCAN single point with density of states (8 atoms, 405 k-points, 2,601-point k-mesh for the density of states): 14 s on 16 vCPUs (AMD EPYC)."]}}